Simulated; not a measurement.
{"title": "Dissociative adsorption, on bare Al(111): O₂ dissociates at its O–O bond", "sort": "dissociative adsorption", "process": "Steps of this sort occur in chemical vapour and atomic layer deposition. These molecules and this surface are one of many combinations that were calculated for comparison, and need not be a working process.", "equation": "O₂ → O* + O*", "notation": "A star marks what is bound to the surface.", "surface": "bare Al(111)", "molecules": ["O₂, oxygen"], "series": [{"series": "on several surfaces: O₂ dissociates at its O–O bond", "what_changes": "the surface", "here": "bare Al(111)"}], "method": {"slab": "The slab was cut from the bulk crystal, with 4 atomic layers. The lowest 2 are held at the bulk's places. The cell has r²SCAN+rVV10's own lattice constants. For this record DFT relaxed all but the 32 held atoms of the slab's 64 (Al₆₄), in a periodic cell of 11.28 by 11.28 Å at 120° (1.10 nm²) that is 25 Å high.", "dft": "Plane-wave PAW DFT in our DFT code, with a cutoff of 540 eV (around which the plane waves fade out), a 3×3 mesh of k-points centred on Γ, Gaussian smearing of 0.2 eV and a dipole correction. Each gas is one molecule in a box, at the same cutoff. Structures were converged on r²SCAN+rVV10's own forces, to 0.03 eV/Å unless a doubt says otherwise, by our optimiser, in which a learned potential only chooses the next point. Each energy is then a single point with a search for lower electronic states, magnetic ones included. The values in rev-vdW-DF2 and RPBE are such single points on r²SCAN+rVV10's structures, and not those methods' own minima or saddles. RPBE has no dispersion term, so can put a state that dispersion binds, as it does a large adsorbed molecule, far too high.", "search": "Paths were searched with the potential PET-MAD (PET-MAD-S 1.6, learned from r²SCAN without spin), with D3(BJ) added. From 2 choices of reacting atoms it relaxed 160 poses with the bonds half made, tried to climb from 32 of them to saddles, and drove the bonds from 20 other starts, and found 20 paths, repeats included. The choices were of these sorts: over one Al atom; with the molecule's O brought to an Al atom bonded to nine Al, and its O to an Al atom bonded to nine Al. A second learned potential made 160 further searches for saddles and relaxed 200 poses of the adsorbed gas. One of the lowest paths was then tried in DFT. A lower path, or another reaction altogether, may exist. Any barrier between the gas and the path's start wasn't searched for in DFT.", "zero_point_terms": "They are harmonic, from the vibrations of 4 atoms at and around the reacting bonds, with all the others held. Each is for r²SCAN+rVV10's own states, and needn't suit a method whose value is between others.", "warnings": "The optimiser's points go through the program's interface for dynamics, which can warn of a trajectory's energy whenever the search jumps to an unrelated structure. A real change of electronic state at a given structure shows against its single point, and is then listed as a doubt."}, "known_errors": ["This sort of step missed our check against measurements. Against 10 barriers from the gas to the dissociation of H₂, CH₄ and NH₃ on elemental metals, derived from experiments, r²SCAN+rVV10 was off by 0.34 eV on average (55% of their mean size), and too low in 9. Of 24 differences over 0.3 eV between those cases, r²SCAN+rVV10 had the right sign in 24, and was off by 0.26 eV (35%) on average. Most of the references are for a rigid face, where ours relaxes. That of H₂ on Ru is on the way in from the gas, where ours is a later saddle. No precursor was checked.", "In 97 random steps of this kind, searched with one potential, a second search with twice the tries found a path more than 0.1 eV lower, or one with no barrier, in 16, where barriers averaged 0.9 eV. Three slower ones hadn't ended, and neither search can find a mechanism that wasn't among its routes.", "On our structures, mostly of non-metals, VASP's single points repeated 133 of r²SCAN+rVV10's barriers to 0.008 eV on average (1% of their mean size), and 159 reaction energies to 0.012 eV (1%). A finer k-mesh moved such values by under 0.01 eV on average (under 1%), and by 0.17 eV at most.", "Energies are electronic ones, extrapolated to no smearing, with no zero-point, thermal or entropy terms and no spin–orbit coupling. They hold for this slab and coverage, and the slab's size wasn't varied for this case."], "reacting_bonds": {"site_and_mechanism": "with the molecule's O brought to an Al atom bonded to nine Al, and its O to an Al atom bonded to nine Al", "bonds_to_break": ["O65–O66"], "pairs_that_the_search_drew_together": ["O65–Al51", "O66–Al52"]}, "outcome": "No barrier was found along this path. DFT followed it downhill to the reacted state. It starts 0.03 eV below the reactants apart, with the gas's nearest atom 5.3 Å from one of the surface's.", "values": [{"quantity": "barrier from the path's start to its end", "definition": "No saddle was found, in r²SCAN+rVV10. The other methods didn't test that.", "eV": {"r²SCAN+rVV10": 0.0}}, {"quantity": "reaction energy", "definition": "The energy of the path's end less that of the reactants apart. It's negative where the step releases energy. The product is the minimum in which this path ends, and may not be the lowest.", "eV": {"r²SCAN+rVV10": -8.74, "rev-vdW-DF2": -8.5, "RPBE": -7.39}, "agreement": "The slab's 2 methods with dispersion agree on the sign, and span 0.24 eV, or 3% of r²SCAN+rVV10's value. RPBE, without dispersion, has the same sign as r²SCAN+rVV10.", "zero_point_term_to_add_eV": {"r²SCAN+rVV10": 0.08}}, {"quantity": "reaction energy to the lowest product found", "definition": "The same equation's energy, to the lowest product of a separate search over sites and conformers, which a learned potential proposed and DFT relaxed. No path to that product was calculated. This case's series take this value. Its route or site, before it relaxed: with the molecule's O brought to an Al atom bonded to nine Al, and its O to an Al atom bonded to nine Al. In it O65 is bonded to Al51, Al50 and Al55; O66 is bonded to Al51, Al56 and Al52.", "eV": {"r²SCAN+rVV10": -9.47, "rev-vdW-DF2": -9.17, "RPBE": -8.05}, "agreement": "The slab's 2 methods with dispersion agree on the sign, and span 0.30 eV, or 3% of r²SCAN+rVV10's value. RPBE, without dispersion, has the same sign as r²SCAN+rVV10."}], "states": {"about": "All of these are r²SCAN+rVV10's, unless a key names another method. An atom's number is its place in the cell, and a bonded neighbour is any atom within about 1.3 times the sum of the covalent radii, which at a saddle can be a mere contact. Energies count from the surface before the step, with any arriving gas far away. Stiff vibrations are the harmonic ones above 1300 cm⁻¹, of the atoms around the reacting bonds alone. Bader's charges are left out where their basins were doubtful, and on a slab with covalent bonds between like atoms, where their signs can mislead. Löwdin's are on another scale, and are too positive by the electrons that their orbitals miss, as their mean shows. Atoms' moments are Hirshfeld's. Where a molecule has no bound empty level, its LUMO is a state of its box. The dipole is the whole cell's, and is positive where its positive end is on top.", "in_order": [{"state": "the surface before the step", "is": "a minimum", "bonded_neighbours_Å": {"Al51": "9 Al at 2.82 to 2.83", "Al52": "9 Al at 2.82 to 2.83"}, "loewdin_charges_e": {"Al51": 0.05, "Al52": 0.05, "mean of all atoms": 0.05}, "work_function_eV": 4.14, "dipole_e_Å": 0.0}, {"state": "the arriving gas", "is": "a molecule of O₂", "lengths_Å": {"O65–O66": 1.21}, "stiff_vibrations_per_cm": [1627], "bonded_neighbours_Å": {"O65": "O66 1.21", "O66": "O65 1.21"}, "bader_charges_e": {"O65": 0.0, "O66": 0.0}, "loewdin_charges_e": {"O65": 0.06, "O66": 0.06, "mean of all atoms": 0.06}, "moments_muB": {"molecule": 2.0, "O65": 1.0, "O66": 1.0}, "homo_lumo_gap_eV": {"r²SCAN+rVV10": 3.44}}, {"state": "the path's start", "is": "no minimum, but the point from which DFT's free relaxation began, as the potential's search placed it", "energy_eV": -0.03, "lengths_Å": {"O65–O66": 1.21, "O65–Al51": 5.29, "O66–Al52": 5.33}}, {"state": "the path's end", "is": "a minimum", "energy_eV": -8.74, "lengths_Å": {"O65–O66": 2.8, "O65–Al51": 1.83, "O66–Al52": 1.82}, "bonded_neighbours_Å": {"Al51": "O65 1.83, 9 Al at 2.70 to 3.09", "Al52": "O66 1.82, O65 1.82, 9 Al at 2.75 to 3.09", "O65": "Al52 1.82, Al51 1.83, Al63 1.85", "O66": "Al52 1.82, Al56 1.83, Al53 1.85"}, "loewdin_charges_e": {"Al51": 0.39, "Al52": 0.73, "O65": -0.81, "O66": -0.81, "mean of all atoms": 0.05}, "work_function_eV": 4.07, "dipole_e_Å": 0.03, "other_bonds_since_the_reactants": "Al52–O65, Al53–O66, Al56–O66 and Al63–O65 formed"}]}, "structures": {"about": "Positions in Å of the reacting groups and the atoms that hold them, with the vacuum along +z. The slab is periodic in its plane, so two bonded atoms may be printed a cell apart. The minima and saddles are r²SCAN+rVV10's.", "the path's start": "Al51 2.82 1.63 12.90; Al52 1.41 4.07 12.91; Al53 2.82 6.51 12.90; Al56 4.23 4.07 12.91; Al63 0.00 1.63 12.91; O65 2.24 2.32 18.12; O66 1.86 3.47 18.19", "the path's end": "Al51 2.89 1.49 12.89; Al52 1.30 4.14 13.03; Al53 2.83 6.56 12.92; Al56 4.39 4.08 12.89; Al63 -0.04 1.59 12.92; O65 1.48 2.41 13.60; O66 2.88 4.84 13.60"}, "run_times": ["search for the step's paths with the learned potential PET-MAD and D3(BJ) (66 atoms): 913 s on 16 vCPUs (AMD EPYC).", "first guesses at the step's saddles with the learned potential PET-MAD and D3(BJ) (66 atoms): 302 s on 16 vCPUs (AMD EPYC).", "searches for saddles and their ends with a learned potential, and not DFT, 3 runs (66 atoms): 13 to 118 s each on one shared H100.", "turning groups about their bonds, with no energies: 2 s on 4 vCPUs (AMD EPYC).", "relaxations with a learned potential, and not DFT, 2 runs (66 atoms): 35 to 45 s each on one shared H100.", "checks of the proposed structures with the learned potential PET-MAD and D3(BJ), 2 runs (66 atoms): 24 to 68 s each on 8 vCPUs (AMD EPYC, Intel Xeon).", "r²SCAN+rVV10 relaxation in our DFT code, with the learned potential PET-MAD choosing the steps, 5 runs (64 to 66 atoms): 37 to 775 s each on 16 vCPUs (AMD EPYC, Intel Xeon).", "r²SCAN+rVV10 single point in our DFT code, with a search for lower electronic states, 7 runs (64 to 66 atoms): 141 to 580 s each on 16 vCPUs (AMD EPYC, Intel Xeon).", "r²SCAN+rVV10 relaxation of a molecule in our DFT code, with the learned potential PET-MAD choosing the steps (2 atoms): 52 s on 8 vCPUs (AMD EPYC).", "r²SCAN+rVV10 single point of a molecule in our DFT code, with a search for lower electronic states (2 atoms): 26 s on 8 vCPUs (AMD EPYC).", "r²SCAN+rVV10 search for saddles and their ends in our DFT code, with the learned potential PET-MAD choosing the steps (66 atoms): 1,418 s on 16 vCPUs (AMD EPYC).", "search for the lowest product with the learned potential PET-MAD and D3(BJ) (66 atoms): 181 s on 16 vCPUs (AMD EPYC).", "rev-vdW-DF2 single point in our DFT code, with a search for lower electronic states, 3 runs (64 to 66 atoms): 95 to 128 s each on 16 vCPUs (AMD EPYC, Intel Xeon).", "RPBE single point in our DFT code, with a search for lower electronic states, 3 runs (64 to 66 atoms): 72 to 263 s each on 16 vCPUs (AMD EPYC, Intel Xeon).", "rev-vdW-DF2 single point of a molecule in our DFT code, with a search for lower electronic states (2 atoms): 38 s on 8 vCPUs (AMD EPYC).", "RPBE single point of a molecule in our DFT code, with a search for lower electronic states (2 atoms): 21 s on 8 vCPUs (AMD EPYC).", "r²SCAN+rVV10 force constants by finite differences in our DFT code, 2 runs (64 to 66 atoms): 149 to 725 s each on 16 vCPUs (Intel Xeon).", "r²SCAN+rVV10 force constants by finite differences in our DFT code (2 atoms): 197 s on 8 vCPUs (Intel Xeon)."]}